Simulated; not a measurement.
{"formula": "VIr2Pt", "space_group": "P4/mmm", "property": "Bader charges", "method": {"name": "r²SCAN, with Bader's analysis of the density", "program": "our DFT code", "known_error": "In our tests on over 100 crystals, our DFT code's and VASP's mean charges of an element differed by 0.01 e in the median, and by about 0.3 e at most, in perchlorates, where our DFT code's match a calculation with all the electrons."}, "notes": ["A Bader charge is not an oxidation state: in a salt it's usually smaller, and in an alloy it also counts how the atoms share the space.", "Our own script averages the atoms' charges, and gives any maximum of the density on a bond between two like atoms of a non-metal or metalloid to those atoms.", "Electrons between the atoms, as in an electride, count as an atom's unless the density has a maximum there.", "The values leave out spin–orbit coupling.", "The remaining notes are on the crystal's structure and ground state.", "r²SCAN can give a metal moments that are too large, or that the real one lacks, and can choose the wrong order."], "values": {"mean_charges_e": {"V": 1.4, "Ir": -0.42, "Pt": -0.56}, "mean_basin_volumes_Å3": {"V": 8.7, "Ir": 15.9, "Pt": 15.9}}, "structure": {"cell": {"a": 3.863, "c": 3.778}, "sites": [["V", "1a", 0, 0, 0], ["Ir", "2e", 0, 0.5, 0.5], ["Pt", "1c", 0.5, 0.5, 0]], "relaxed_in": "r²SCAN", "starting_structure": "a calculated one from the Alexandria database"}, "ground_state": {"method": "r²SCAN", "program": "our DFT code", "energy_above_hull_meV_per_atom": 56, "magnetic_order": "ferromagnetic"}, "run_times": {"this_property": ["Our DFT code, r²SCAN single point with Bader charges (4 atoms, 3,456 k-points, spin-polarised): 2.3 min on 4 vCPUs (Intel Xeon)."]}}